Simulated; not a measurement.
{"formula": "RbPb2F5", "space_group": "Immm", "property": "effective masses", "method": {"name": "r²SCAN without spin–orbit coupling or phonons, as the bare bands' conductivity masses, averaged over each edge's carriers at 300 K", "program": "The DFT code and BoltzTraP2 26.3.1"}, "notes": ["A carrier's mass is the harmonic mean over directions.", "The distance to the next band is the least at one k-point, among the states within 0.1 eV of the edge.", "Spin–orbit coupling on its heavy atoms can change the masses markedly.", "Coordinates of k are in the reciprocal axes of the conventional cell.", "The remaining notes are on the crystal's structure and ground state.", "Without spin–orbit coupling, the gap in r²SCAN of a halide of Tl or Pb is typically about 10% too narrow.", "With spin–orbit coupling a gap in r²SCAN is usually too narrow, so it needn't be nearer the real one than the gap without."], "caution": "Some of these results are doubtful; see the notes after them.", "structure": {"cell": {"a": 3.695, "b": 6.33, "c": 12.771}, "sites": [["Rb", "2a", 0, 0, 0], ["Pb", "4j", 0.5, 0, 0.3207], ["F", "2d", 0.5, 0, 0.5], ["F", "8l", 0, 0.2579, 0.3514]], "relaxed_in": "r²SCAN", "starting_structure": "a calculated one from the Alexandria database"}, "values": {"electron_mass_mₑ": 0.69, "electron_masses_by_direction_mₑ": {"along a": 0.67, "along b": 0.69, "along c": 0.71}, "electron_density_of_states_mass_mₑ": 1.1, "effective_density_of_conduction_states_at_300_K_per_cm3": 2.8e+19, "conduction_bottom_at": "near k = (0, 0.28, 1)", "distance_to_the_next_conduction_band_eV": 0.94, "hole_mass_mₑ": 4.7, "hole_masses_by_direction_mₑ": {"along c": 3.1, "along a": 4.2, "along b": 14}, "hole_density_of_states_mass_mₑ": 11, "effective_density_of_valence_states_at_300_K_per_cm3": 8.7e+20, "valence_top_at": "near k = (0.36, 0.03, 0.06)", "distance_to_the_next_valence_band_eV": 0.39}, "ground_state": {"method": "r²SCAN", "program": "dft", "energy_above_hull_meV_per_atom": 45, "magnetic_order": "none"}, "notes_on_the_results": {"on_the_method": {"known_error": "We have no test on bands as narrow as its holes', whose masses depend strongly on the functional, and whose real carriers often hop as small polarons."}}, "run_times": {"this_property": ["r²SCAN single point with band energies, 2 runs (8 atoms, 60 k-points): 3 s (bands at 2 k-points) and 7 s (bands at 77 k-points) on 4 vCPUs (AMD EPYC).", "r²SCAN single point with band energies, 4 runs (8 atoms, 60 k-points): from 6 s (bands at 285 k-points) to 13 s (bands at 320 k-points) on 16 vCPUs, summing to 34 s.", "BoltzTraP2, band interpolation and Boltzmann transport (8 atoms, 4 bands, 568 irreducible k-points): 7 s on 4 vCPUs (AMD EPYC).", "Together these used 10 vCPU-minutes."]}}